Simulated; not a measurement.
{"material": "amorphous SiO₂/largely crystalline HfO₂ with an oxide layer of 50% Gd and 50% La", "family": "dipole layers between amorphous silica and largely crystalline hafnia", "design": {"dopant": "La", "codopant": "Gd", "share": 50}, "added_cations_1e14_per_cm2": {"Gd": 3.63, "La": 3.63}, "method": "Learned potentials made this structure. NEP89 quenched the two films, and PET-MAD relaxed them, and then, with every mass set to 25 u, melted the middle of the stack at 5000 K, held it at 3200 K for 4.5 ps, cooled it to 1400 K in 9 ps and then to 100 K, and relaxed it. r²SCAN in VASP at 420 eV (PAW, Γ point, dipole correction) then relaxed it for up to 12 steps, towards 0.12 eV/Å. Atoms tagged 0 stayed where the potentials put them, and those tagged 2 moved as one body. A threshold shift is the vacuum step of a blank, which is the same stack with a layer of HfO₂, less this stack's. The learned potential is poor for open 4f shells, so it melted Y in place of Gd, and only the DFT relaxation tells the two apart. There Gd is trivalent, with its 4f electrons held in the core, so their levels are left out of the gap. Our DFT code has no PAW file of Eu, Gd or Yb with 4f in the core, so VASP calculated these cells. The undoped ones are our DFT code's.", "check_against_measurements": "This method missed its check: for six elements, differences between mean shifts were 0.32 V off, where 0.25 was allowed and predicting no change gives 0.44. That supports a large change's direction, and not its size. The other quantities are unchecked. Measured with Gd alone, in other stacks: about −0.35 V from a cap of unknown dose, though +0.11 V without the gate's silicon overlayer (Caraveo-Frescas et al., Applied Physics Letters, 2012).", "limits": "There is no silicon channel, gate metal or fixed charge, and the layer was put at the interface by hand. The potentials have no explicit long-range electrostatics. PET-MAD's energies favour large dipoles more than r²SCAN's do, so it probably exaggerates differences between layers. The slab's free faces can set its gap. The melt's height is fixed by an assumed volume for each oxide, which the added thickness mostly repeats.", "note": "This is one small glass. Its step scatters from glass to glass by 0.6 to 1.2 V, depending on the layer, so only the mean of many is a prediction. A state's shares are of its weight inside VASP's PAW spheres, and another division would give other shares.", "zero_of_the_shifts": "The blank only adds HfO₂ to HfO₂, which should shift nothing, yet its vacuum step lies 0.26 ± 0.05 V from that of the stack with no layer, for an unknown cause. So the zero of these shifts is unsure by about that much, and those from the blank were mostly more negative than the measured ones.", "threshold_shift_of_all_cells_V": {"mean": -0.617, "standard_error": 0.077, "cells": 128, "mean_from_the_stack_with_no_layer": -0.352}, "r2SCAN": {"vacuum_step_hafnia_less_silica_eV": -1.149, "slab_gap_eV": 4.107, "highest_filled_state_shares": {"O": 0.95, "Si": 0.0, "Hf": 0.01, "Gd": 0.02, "La": 0.01}, "lowest_empty_state_shares": {"O": 0.14, "Si": 0.0, "Hf": 0.86, "Gd": 0.0, "La": 0.0}, "threshold_shift_V": -0.234, "largest_force_left_eV_per_angstrom": 0.138, "dopants": {"Gd": {"effective_coordination_number": 4.8, "oxygen_bond_angstrom": 2.26, "share_of_its_oxygens_on_Si": 0.33, "share_of_its_oxygens_on_Hf": 0.67}, "La": {"effective_coordination_number": 4.92, "oxygen_bond_angstrom": 2.418, "share_of_its_oxygens_on_Si": 0.37, "share_of_its_oxygens_on_Hf": 0.58}}, "Si_O_Si_bridges": 42, "oxygens_on_one_Si": 12, "O_O_bonds": 0}, "structure_from_the_learned_potentials": {"cell_angstrom": [10.5, 10.5, 29.0], "elements": "O O O O O O O O Si O Si O O O Si O Si O O Si O Si O O Si Si Si O O O Si O O O Si O Si O O O Si O O O O O O O O Si Si Si Si O Si O O O O Si O O Si O Si O Si O O O Si Si Hf O O Hf Hf O O O O Hf O O O O O Hf O Hf O O O O Hf O O Hf O Hf O Hf O O O O O O Hf O O O O Hf Hf Hf O Hf O O Hf O O O Hf O Hf O O O Hf Hf O O Hf O Hf O O O Hf O Hf O O O O O O O O Gd La Gd O Gd O La O La Gd O O La", "tags": "00101010110110110010100000011110010101010110100010100010111100111010101121212222121221211112112121121212221122221211212211212212212211211112121111111111111111111111", "positions_angstrom": [[5.346, 7.885, 5.338], [6.791, 5.822, 5.739], [6.332, 0.822, 10.047], [0.037, 2.566, 6.554], [6.088, 5.923, 11.9], [3.437, 4.273, 7.973], [9.235, 2.162, 11.474], [1.665, 0.792, 5.586], [2.784, 0.443, 11.882], [7.486, 7.53, 16.772], [1.586, 2.216, 6.348], [7.16, 4.938, 9.666], [7.176, 9.019, 12.026], [2.336, 8.826, 7.084], [7.251, 10.23, 9.213], [1.961, 3.572, 9.947], [7.77, 0.373, 6.187], [4.191, 5.452, 5.714], [2.493, 10.445, 13.387], [1.474, 7.513, 7.561], [5.949, 3.203, 11.369], [8.383, 5.905, 6.008], [7.542, 0.557, 7.782], [5.347, 9.317, 7.534], [9.937, 8.491, 5.798], [5.214, 8.133, 8.649], [2.143, 9.734, 5.723], [3.029, 3.853, 12.498], [5.084, 5.032, 14.045], [4.119, 8.051, 9.797], [8.672, 9.138, 11.452], [5.153, 6.782, 7.734], [8.458, 3.424, 7.873], [1.793, 1.691, 11.613], [2.932, 2.97, 8.788], [4.408, 0.987, 11.842], [5.375, 6.476, 6.136], [8.219, 4.425, 12.052], [8.534, 5.994, 7.633], [9.589, 7.844, 11.606], [9.028, 3.075, 6.375], [9.606, 7.234, 15.179], [9.676, 4.48, 9.848], [8.937, 9.77, 5.888], [2.263, 7.458, 11.771], [9.098, 7.178, 5.261], [3.725, 9.862, 5.282], [1.899, 6.135, 6.781], [8.635, 9.965, 10.019], [8.52, 4.809, 8.744], [5.818, 6.364, 13.475], [2.922, 4.879, 6.542], [5.168, 9.394, 5.906], [10.449, 7.977, 7.252], [8.959, 1.205, 12.806], [0.84, 8.941, 5.019], [4.964, 7.733, 13.787], [2.494, 9.819, 10.736], [6.62, 8.689, 9.318], [1.865, 3.308, 11.553], [6.382, 10.398, 5.473], [2.355, 1.893, 7.734], [2.598, 8.178, 10.393], [4.201, 2.293, 9.548], [8.027, 7.65, 15.255], [8.192, 1.866, 5.678], [5.262, 1.838, 10.671], [2.261, 3.598, 5.75], [1.682, 7.539, 9.175], [8.988, 4.465, 5.524], [9.517, 3.746, 11.29], [6.788, 4.649, 11.215], [3.925, 2.39, 23.556], [5.885, 0.833, 15.475], [2.636, 4.143, 23.926], [0.26, 0.455, 18.584], [1.26, 4.142, 22.456], [0.138, 9.392, 22.16], [7.917, 5.885, 21.965], [7.912, 9.387, 21.965], [7.786, 3.154, 15.446], [3.922, 9.39, 23.557], [1.624, 9.396, 18.277], [5.391, 5.891, 22.158], [5.076, 7.64, 23.977], [6.568, 4.098, 20.385], [2.664, 9.39, 21.973], [4.9, 0.444, 17.262], [4.513, 6.341, 16.915], [3.048, 4.205, 14.487], [7.258, 6.604, 14.227], [7.882, 7.638, 23.918], [6.74, 0.642, 20.421], [3.754, 4.048, 19.237], [1.259, 7.643, 22.458], [0.092, 0.565, 16.584], [2.631, 0.64, 23.928], [2.818, 9.306, 19.816], [1.655, 7.638, 20.378], [3.928, 5.89, 23.554], [6.19, 2.195, 18.046], [6.511, 4.141, 22.451], [4.6, 8.988, 16.782], [10.322, 7.642, 23.981], [5.078, 4.14, 23.979], [2.634, 7.643, 23.929], [1.67, 2.767, 14.815], [1.491, 4.245, 20.372], [9.17, 9.39, 23.549], [2.667, 5.894, 21.973], [0.14, 2.392, 22.16], [5.386, 9.392, 22.161], [3.8, 0.701, 19.176], [9.172, 2.391, 23.55], [5.767, 7.62, 17.917], [1.663, 0.64, 15.241], [5.074, 0.641, 23.981], [2.694, 2.384, 19.816], [7.88, 0.643, 23.914], [10.32, 0.641, 23.978], [0.18, 4.39, 18.677], [9.6, 6.196, 19.006], [7.883, 4.143, 23.927], [7.009, 7.682, 20.086], [6.503, 0.642, 22.449], [7.914, 2.399, 21.966], [7.791, 9.545, 19.722], [0.143, 5.893, 22.165], [10.325, 4.139, 23.98], [4.082, 7.679, 19.415], [1.257, 0.642, 22.456], [9.172, 5.889, 23.552], [1.457, 0.56, 20.348], [8.913, 3.808, 19.482], [6.506, 7.642, 22.448], [4.4, 3.337, 15.741], [2.812, 6.001, 19.81], [3.139, 0.817, 16.424], [1.126, 2.417, 18.564], [2.666, 2.388, 21.974], [7.866, 5.675, 19.821], [5.388, 2.392, 22.16], [7.424, 2.381, 19.66], [8.805, 1.117, 18.756], [9.566, 9.218, 18.89], [1.601, 8.955, 15.337], [10.281, 4.419, 16.789], [9.761, 1.645, 14.15], [9.512, 10.211, 12.457], [7.795, 9.231, 14.867], [1.65, 5.9, 18.248], [6.111, 9.803, 13.588], [0.113, 7.619, 17.433], [5.166, 4.251, 17.574], [7.361, 1.229, 13.198], [3.428, 7.616, 15.476], [2.108, 5.903, 14.779], [8.229, 0.933, 16.139], [6.552, 5.724, 18.37], [0.643, 8.049, 13.26], [6.076, 2.867, 14.314], [0.434, 4.007, 12.075], [6.501, 9.686, 18.21], [9.938, 4.036, 14.754]]}, "structure_after_r2SCAN": {"cell_angstrom": [10.5, 10.5, 29.0], "elements": "O O O O O O O O Si O Si O O O Si O Si O O Si O Si O O Si Si Si O O O Si O O O Si O Si O O O Si O O O O O O O O Si Si Si Si O Si O O O O Si O O Si O Si O Si O O O Si Si Hf O O Hf Hf O O O O Hf O O O O O Hf O Hf O O O O Hf O O Hf O Hf O Hf O O O O O O Hf O O O O Hf Hf Hf O Hf O O Hf O O O Hf O Hf O O O Hf Hf O O Hf O Hf O O O Hf O Hf O O O O O O O O Gd La Gd O Gd O La O La Gd O O La", "tags": "00101010110110110010100000011110010101010110100010100010111100111010101121212222121221211112112121121212221122221211212211212212212211211112121111111111111111111111", "positions_angstrom": [[5.346, 7.885, 5.338], [6.791, 5.822, 5.739], [6.344, 0.759, 10.011], [0.037, 2.566, 6.554], [6.069, 5.813, 11.821], [3.437, 4.273, 7.973], [9.269, 2.074, 11.283], [1.665, 0.792, 5.586], [2.802, 0.365, 11.812], [7.635, 7.434, 16.609], [1.586, 2.216, 6.348], [7.149, 4.866, 9.628], [7.28, 8.882, 11.884], [2.336, 8.826, 7.084], [7.277, 10.186, 9.174], [1.937, 3.533, 9.93], [7.77, 0.373, 6.187], [4.191, 5.452, 5.714], [2.575, 10.35, 13.311], [1.474, 7.513, 7.561], [5.963, 3.112, 11.344], [8.383, 5.905, 6.008], [7.542, 0.557, 7.782], [5.347, 9.317, 7.534], [9.937, 8.491, 5.798], [5.214, 8.133, 8.649], [2.143, 9.734, 5.723], [3.058, 3.764, 12.435], [5.04, 4.971, 13.99], [4.153, 8.033, 9.813], [8.767, 9.042, 11.306], [5.153, 6.782, 7.734], [8.458, 3.424, 7.873], [1.804, 1.608, 11.559], [2.932, 2.97, 8.788], [4.417, 0.915, 11.768], [5.375, 6.476, 6.136], [8.229, 4.305, 11.993], [8.534, 5.994, 7.633], [9.692, 7.751, 11.41], [9.028, 3.075, 6.375], [9.641, 7.004, 14.93], [9.697, 4.503, 9.821], [8.937, 9.77, 5.888], [2.348, 7.357, 11.744], [9.098, 7.178, 5.261], [3.725, 9.862, 5.282], [1.899, 6.135, 6.781], [8.696, 9.914, 9.903], [8.52, 4.809, 8.744], [5.795, 6.262, 13.378], [2.922, 4.879, 6.542], [5.168, 9.394, 5.906], [10.449, 7.977, 7.252], [9.004, 1.114, 12.626], [0.84, 8.941, 5.019], [4.966, 7.645, 13.625], [2.479, 9.745, 10.684], [6.649, 8.648, 9.271], [1.869, 3.224, 11.525], [6.382, 10.398, 5.473], [2.355, 1.893, 7.734], [2.625, 8.109, 10.378], [4.212, 2.281, 9.517], [8.092, 7.529, 15.072], [8.192, 1.866, 5.678], [5.269, 1.771, 10.614], [2.261, 3.598, 5.75], [1.715, 7.49, 9.158], [8.988, 4.465, 5.524], [9.536, 3.664, 11.199], [6.795, 4.552, 11.167], [4.064, 2.222, 23.243], [5.962, 0.706, 15.262], [2.775, 3.975, 23.613], [0.375, 0.277, 18.328], [1.399, 3.973, 22.144], [0.277, 9.224, 21.847], [8.056, 5.717, 21.653], [8.051, 9.218, 21.652], [7.741, 3.112, 15.23], [4.061, 9.222, 23.244], [1.737, 9.234, 18.011], [5.53, 5.722, 21.846], [5.215, 7.472, 23.665], [6.695, 3.933, 20.074], [2.803, 9.222, 21.661], [5.02, 0.281, 17.054], [4.593, 6.194, 16.782], [3.043, 4.073, 14.417], [7.242, 6.496, 14.106], [8.021, 7.47, 23.605], [6.863, 0.473, 20.141], [3.884, 3.876, 18.972], [1.398, 7.474, 22.145], [0.145, 0.429, 16.359], [2.77, 0.472, 23.615], [2.937, 9.14, 19.538], [1.796, 7.469, 20.081], [4.067, 5.722, 23.241], [6.372, 1.976, 17.787], [6.65, 3.973, 22.138], [4.719, 8.837, 16.578], [10.461, 7.474, 23.669], [5.217, 3.972, 23.666], [2.773, 7.475, 23.617], [1.717, 2.609, 14.673], [1.631, 4.077, 20.084], [9.309, 9.222, 23.236], [2.806, 5.726, 21.66], [0.279, 2.224, 21.847], [5.525, 9.224, 21.848], [3.93, 0.541, 18.921], [9.311, 2.223, 23.237], [5.886, 7.471, 17.722], [1.745, 0.549, 15.095], [5.213, 0.473, 23.668], [2.814, 2.225, 19.522], [8.02, 0.474, 23.601], [10.46, 0.473, 23.665], [0.31, 4.225, 18.438], [9.75, 6.014, 18.769], [8.022, 3.975, 23.614], [7.131, 7.523, 19.795], [6.642, 0.474, 22.136], [8.053, 2.231, 21.653], [7.921, 9.393, 19.435], [0.282, 5.725, 21.852], [10.464, 3.971, 23.667], [4.218, 7.534, 19.188], [1.396, 0.473, 22.143], [9.311, 5.721, 23.239], [1.587, 0.394, 20.059], [9.042, 3.641, 19.212], [6.645, 7.474, 22.135], [4.417, 3.142, 15.57], [2.96, 5.841, 19.508], [3.242, 0.649, 16.235], [1.245, 2.248, 18.298], [2.805, 2.22, 21.662], [8.011, 5.505, 19.534], [5.527, 2.224, 21.848], [7.575, 2.209, 19.418], [8.94, 0.931, 18.56], [9.682, 9.052, 18.595], [1.596, 8.802, 15.192], [10.364, 4.254, 16.574], [9.763, 1.631, 13.96], [9.597, 10.126, 12.308], [7.898, 9.109, 14.676], [1.778, 5.727, 17.976], [6.131, 9.668, 13.425], [0.226, 7.443, 17.177], [5.362, 4.066, 17.334], [7.405, 1.1, 12.978], [3.459, 7.474, 15.319], [2.071, 5.751, 14.698], [8.287, 0.881, 15.956], [6.736, 5.596, 18.076], [0.663, 7.918, 13.147], [6.051, 2.714, 14.058], [0.428, 3.906, 12.036], [6.612, 9.546, 17.963], [9.874, 4.033, 14.559]]}, "run_times": ["melt and quench of 2 cells with the learned potential PET-MAD, 64 runs (164 atoms): 2,233 to 5,214 s each on 4 vCPUs (AMD EPYC, Intel Xeon).", "r²SCAN relaxation in VASP, 128 runs (164 atoms): 1,324 to 6,794 s each on 16 vCPUs (AMD EPYC, Intel Xeon).", "HSE06 single point in VASP, 4 runs (164 atoms): 1,535 to 2,508 s each on 16 vCPUs (AMD EPYC)."]}